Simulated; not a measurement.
{"formula": "BaGa4Se7", "space_group": "Pmn2_1", "property": "effective masses", "method": {"name": "r²SCAN+rVV10 without spin–orbit coupling or phonons, as the bare bands' conductivity masses, averaged over each edge's carriers at 300 K", "program": "The DFT code and BoltzTraP2 26.3.1", "known_error": "In our tests against HSE06 with spin–orbit coupling, r²SCAN's mean masses were 8% off for the electrons of 12 semiconductors and 13% off for the holes of nine, which were mostly too light."}, "notes": ["A carrier's mass is the harmonic mean over directions.", "The distance to the next band is the least at one k-point, among the states within 0.1 eV of the edge.", "The remaining notes are on the crystal's structure and ground state.", "The gap in r²SCAN+rVV10 is typically 20 to 30% too narrow, by our tests."], "values": {"electron_mass_mₑ": 0.44, "electron_masses_by_direction_mₑ": {"along a": 0.18, "along c": 1.2, "along b": 2.9}, "electron_density_of_states_mass_mₑ": 0.89, "effective_density_of_conduction_states_at_300_K_per_cm3": 2.1e+19, "conduction_bottom_at": "Γ", "distance_to_the_next_conduction_band_eV": 0.2, "hole_mass_mₑ": 1.2, "hole_masses_by_direction_mₑ": {"along b": 0.48, "along a": 5.1, "along c": 7.0}, "hole_density_of_states_mass_mₑ": 2.7, "effective_density_of_valence_states_at_300_K_per_cm3": 1.1e+20, "valence_top_at": "Γ", "distance_to_the_next_valence_band_eV": 0.0}, "structure": {"cell": {"a": 15.383, "b": 6.51, "c": 6.217}, "sites": [["Ba", "2a", 0, 0.157, 0], ["Ga", "4b", 0.1204, 0.6698, 0.3649], ["Ga", "4b", 0.2487, 0.1849, 0.3816], ["Se", "2a", 0, 0.8686, 0.4893], ["Se", "4b", 0.1119, 0.321, 0.4799], ["Se", "4b", 0.1127, 0.6895, 0.9804], ["Se", "4b", 0.2423, 0.1775, 0.9857]], "relaxed_in": "r²SCAN+rVV10", "starting_structure": "a calculated one from the Alexandria database"}, "ground_state": {"method": "r²SCAN+rVV10", "program": "dft", "energy_above_hull_meV_per_atom": 3, "magnetic_order": "none"}, "run_times": {"this_property": ["r²SCAN+rVV10 single point with band energies, 6 runs (24 atoms, 18 k-points): from 36 s (bands at 24 k-points) to 7.1 min (bands at 320 k-points) on 16 vCPUs, summing to 24 min.", "r²SCAN+rVV10 single point with band energies (24 atoms, 18 k-points, bands at 1 k-point): 44 s on 4 vCPUs (Intel Xeon).", "BoltzTraP2, band interpolation and Boltzmann transport (24 atoms, 8 bands, 625 irreducible k-points): 8 s on 4 vCPUs (AMD EPYC).", "Together these used 6.4 vCPU-hours."]}}